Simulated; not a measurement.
{"formula": "C26H30Cu2N4O10", "space_group": "P-1", "property": "band gap", "method": {"name": "HSE06, without phonons or spin–orbit coupling", "program": "dft", "known_error": "In our tests on nine magnetic oxides of copper, HSE06's gap was always wider than the measured one, by 1.4 eV on average."}, "notes": ["Excitations within a partly filled d shell can absorb light far below this gap.", "Coordinates of k are in the reciprocal axes of the conventional cell.", "The remaining notes are on the crystal's structure and ground state.", "r²SCAN binds monovalent Cu in oxides too weakly against divalent Cu and the metal, by about 0.1 eV for each Cu atom in our test against measurement. So it makes Cu₂O unstable against CuO and Cu, though the real one is stable.", "r²SCAN+rVV10 can choose the wrong magnetic order, or give one to a crystal that really has none."], "structure": {"cell": {"a": 8.358, "b": 8.44, "c": 10.898, "alpha": 69.17, "beta": 67.89, "gamma": 75.51}, "sites": [["N", "2i", 0.183, 0.3296, 0.0326], ["N", "2i", 0.2343, 0.9023, 0.1905], ["H", "2i", 0.0232, 0.6484, 0.0375], ["H", "2i", 0.0407, 0.9626, 0.1019], ["H", "2i", 0.0813, 0.6351, 0.8663], ["H", "2i", 0.1133, 0.5483, 0.3384], ["H", "2i", 0.1912, 0.4617, 0.5473], ["H", "2i", 0.2014, 0.2813, 0.1268], ["H", "2i", 0.2319, 0.8691, 0.8924], ["H", "2i", 0.3115, 0.4457, 0.2486], ["H", "2i", 0.358, 0.5631, 0.4079], ["H", "2i", 0.361, 0.1777, 0.5476], ["H", "2i", 0.3686, 0.615, 0.696], ["H", "2i", 0.4419, 0.7962, 0.691], ["H", "2i", 0.4434, 0.8319, 0.264], ["H", "2i", 0.4677, 0.3141, 0.5685], ["H", "2i", 0.4607, 0.2568, 0.1229], ["Cu", "2i", 0.0727, 0.973, 0.3814], ["C", "2i", 0.0082, 0.4026, 0.0287], ["C", "2i", 0.1318, 0.2783, 0.4025], ["C", "2i", 0.1767, 0.9108, 0.0888], ["C", "2i", 0.2152, 0.4388, 0.3508], ["C", "2i", 0.2586, 0.8461, 0.5856], ["C", "2i", 0.2827, 0.857, 0.9738], ["C", "2i", 0.2953, 0.4472, 0.453], ["C", "2i", 0.3083, 0.3053, 0.917], ["C", "2i", 0.3995, 0.8362, 0.1812], ["C", "2i", 0.4143, 0.7377, 0.6275], ["C", "2i", 0.4259, 0.2928, 0.4931], ["C", "2i", 0.4543, 0.7866, 0.9657], ["C", "2i", 0.4857, 0.2263, 0.9275], ["O", "2i", 0.0382, 0.2365, 0.5272], ["O", "2i", 0.1346, 0.9052, 0.6756], ["O", "2i", 0.1629, 0.1943, 0.3176], ["O", "2i", 0.2598, 0.8662, 0.4649], ["O", "2i", 0.2814, 0.3466, 0.8052]], "relaxed_in": "r²SCAN+rVV10", "starting_structure": "a measured one from the Crystallography Open Database"}, "values": {"band_gap_eV": 4.0, "gap_type": "direct", "valence_top_at": "zone-boundary point k = (0.5, 0, 0.5)", "conduction_bottom_at": "zone-boundary point k = (0.5, 0, 0.5)", "least_direct_gap_eV": 4.0, "sizes_of_the_largest_moments_within_atomic_spheres_μB": {"Cu": 0.76}}, "ground_state": {"method": "r²SCAN+rVV10", "program": "dft", "energy_above_hull_meV_per_atom": 170, "band_gap_eV": 1.5, "magnetic_order": "antiferromagnetic"}, "run_times": {"this_property": ["HSE06 single point with band energies (72 atoms, 12 k-points, bands at 6 k-points, spin-polarised): 2.2 min on 32 vCPUs (AMD EPYC)."]}}